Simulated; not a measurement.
{"formula": "YAgOS", "space_group": "Pcca", "property": "elastic stiffness", "method": {"name": "r²SCAN, from the stresses under strains of about 1% with the atoms relaxed, at 0 K", "program": "dft", "known_error": "In our tests of r²SCAN on semiconductors and insulators without moments, the bulk modulus was typically 6% from the measured one (167 crystals), and the shear modulus 4%, mostly too high (57)."}, "notes": ["The constants are the independent ones, in Voigt's notation, with x along a and y in the plane of a and b.", "The first three moduli are a polycrystal's, as Hill's means of Reuss's and Voigt's bounds, and they give the sound speeds and the Debye temperature. The hydrostatic bulk modulus is a single crystal's, in the limit of zero pressure. The minimum conductivity is Cahill's estimate of what vibrations alone would carry in the same solid fully disordered, at high temperature, and isn't the crystal's.", "An elastically stable crystal can still have unstable vibrations.", "The remaining notes are on the crystal's structure and ground state.", "r²SCAN puts Cu's and Ag's filled d levels too high, so such a compound's gap is typically 0.6 to 1.1 eV too narrow, and can close."], "caution": "Some of these results are doubtful; see the notes after them.", "structure": {"cell": {"a": 5.407, "b": 9.302, "c": 5.518}, "sites": [["Ag", "4d", 0.25, 0, 0.1329], ["Y", "4c", 0, 0.3796, 0.25], ["O", "4e", 0.25, 0.5, 0.001], ["S", "4c", 0, 0.787, 0.25]], "relaxed_in": "r²SCAN", "starting_structure": "a calculated one from the Open Quantum Materials Database"}, "values": {"bulk_modulus_GPa": 81.9, "shear_modulus_GPa": 32.1, "young_modulus_GPa": 85.1, "poisson_ratio": 0.33, "elastically_stable": true, "elastic_constants_GPa": {"C11": 155, "C12": 50.5, "C13": 53.0, "C22": 125, "C23": 38.1, "C33": 183, "C44": 7.8, "C55": 57.6, "C66": 32.0}, "density_g_per_cm3": 5.86, "hydrostatic_bulk_modulus_GPa": 80.8, "bulk_modulus_bounds_GPa": [80.8, 83.0], "shear_modulus_bounds_GPa": [23.2, 41.0], "universal_anisotropy_index": 3.9, "bulk_over_shear_modulus": 2.55, "young_moduli_along_x_y_z_GPa": [127, 106, 161], "linear_compressibilities_along_x_y_z_per_TPa": [3.5, 5.59, 3.28], "longitudinal_sound_speed_km_per_s": 4.61, "transverse_sound_speed_km_per_s": 2.34, "mean_sound_speed_km_per_s": 2.62, "debye_temperature_K": 302, "minimum_lattice_thermal_conductivity_W_per_m_K": 0.77}, "ground_state": {"method": "r²SCAN", "program": "dft", "energy_above_hull_meV_per_atom": 52, "magnetic_order": "none"}, "notes_on_the_results": {"notes": ["The crystal is so anisotropic that its polycrystal's shear modulus, and what follows from that, is only a rough guide."]}, "run_times": {"this_property": ["r²SCAN relaxation in a fixed cell for the elastic constants, 7 runs (16 atoms, 64 k-points): from 7 s (1 step) to 17 s (4 steps) on 16 vCPUs, summing to 94 s."]}}